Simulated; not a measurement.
{"formula": "YCI", "space_group": "C2/m", "property": "electric field gradients and quadrupole couplings", "method": {"name": "r²SCAN+rVV10", "program": "dft", "known_error": "In our tests on 74 crystals, 83 quadrupole couplings of various elements lay typically 10% from the measured ones, and within 25% four times in five, though small ones can be far off."}, "notes": ["The gradients are for atoms at rest. Vzz is the tensor's principal value of largest size. A coupling is the size of eQVzz/h, for the isotope's tabulated quadrupole moment Q (Stone, IAEA, INDC(NDS)-0833, 2021).", "Spin–orbit coupling is left out, which can move the gradients at and beside I. In our tests it moved some heavy elements' by next to nothing, and Bi's in Bi₂Se₃ by over half."], "caution": "Some of these results are doubtful; see the notes after them.", "structure": {"cell": {"a": 7.242, "b": 3.893, "c": 10.47, "beta": 93.72}, "sites": [["Y", "4i", 0.145, 0, 0.1321], ["C", "4i", 0.4233, 0, 0.031], ["I", "4i", 0.1739, 0, 0.6675]], "relaxed_in": "r²SCAN+rVV10", "starting_structure": "a measured one from the Crystallography Open Database"}, "values": {"sites": {"Y": {"Vzz_1e21_V_per_m2": -6.66, "asymmetry": 0.25}, "C": {"Vzz_1e21_V_per_m2": -4.98, "asymmetry": 0.16}, "I": {"Vzz_1e21_V_per_m2": 8.25, "asymmetry": 0.3, "Vzz_axis": "at 41° to its shortest bond (to Y)", "isotope": "127I", "quadrupole_coupling_size_MHz": 137, "highest_NQR_line_MHz": 40.4}}}, "ground_state": {"method": "r²SCAN+rVV10", "program": "dft", "energy_above_hull_meV_per_atom": 0, "magnetic_order": "none"}, "notes_on_the_results": {"notes": ["By Löwdin's projections, I's p orbital along the axis of Vzz holds 1.74 electrons, and the two across it 1.77 each on average. These counts move charge from anions to cations, so they compare only between sites with like neighbours, and to about 0.03 electron. In our tests an imbalance of under 0.2 electron followed the gradient poorly.", "At Y and C, a coarser mesh of k-points may change the gradient by up to a quarter, or by 0.04 × 10²¹ V/m² where it is small."]}, "run_times": {"this_property": ["r²SCAN+rVV10 single point with electric field gradients, 2 runs (6 atoms): 12 s (1,280 k-points) and 17 s (2,880 k-points) on 16 vCPUs (AMD EPYC).", "r²SCAN+rVV10 single point (6 atoms, 640 k-points): 10 s on 16 vCPUs (AMD EPYC).", "Together these used 10 vCPU-minutes."]}}